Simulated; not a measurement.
{"formula": "Ti2Bi", "space_group": "I4/mmm", "property": "plasma frequency and Fermi velocity", "method": {"name": "r²SCAN", "program": "The DFT code and BoltzTraP2 26.3.1", "known_error": "In our tests on 28 metals, its plasma frequencies missed the measured ones by 13% in the median and were mostly too high, most of all in the magnets Fe and FeSn, at 1.7 and 2.6 times the measured."}, "notes": ["BoltzTraP2 interpolated the bands from 1022 irreducible k-points. The sums over the Fermi surface are at 300 K, without spin–orbit coupling. The plasma frequency is Drude's, unscreened. All electrons are taken to have one mean free path λ, which isn't calculated. Correlations that make electrons heavier are left out.", "These are the figures of the magnetic order that is given, and can change much with that order.", "The remaining notes are on the crystal's structure and ground state.", "r²SCAN can give a metal moments that are too large, or that the real one lacks, and can choose the wrong order."], "caution": "The crystal's structure or ground state is in some doubt; see the notes after the results.", "values": {"plasma_frequency_eV": 2.7, "rms_fermi_velocity_1e5_m_per_s": 3.47, "resistivity_times_mean_free_path_1e-16_ohm_m2": 25.4, "lowest_plasma_frequency_eV": 1.07, "highest_plasma_frequency_eV": 3.22, "resistivity_times_mean_free_path_along_best_axis_1e-16_ohm_m2": 18.2, "resistivity_times_mean_free_path_along_worst_axis_1e-16_ohm_m2": 126}, "structure": {"cell": {"a": 4.326, "c": 13.818}, "sites": [["Ti", "4c", 0, 0.5, 0], ["Ti", "4e", 0, 0, 0.1314], ["Bi", "4e", 0, 0, 0.3507]], "relaxed_in": "r²SCAN", "starting_structure": "a calculated one from the Materials Project"}, "ground_state": {"method": "r²SCAN", "program": "dft", "energy_above_hull_meV_per_atom": 0, "magnetic_order": "antiferromagnetic"}, "notes_on_the_results": {"notes": ["The plasma frequency is 3.22 eV in the ab plane and 1.07 along c, with a root mean square of 2.70.", "The resistivity times λ is 18.2 × 10⁻¹⁶ Ω m² in the ab plane and 126 along c, with a harmonic mean of 25.4.", "The remaining notes are on the crystal's structure and ground state.", "Learned potentials relaxed some other structures of this formula and put them higher, and DFT didn't calculate them, so one may still be lower."]}, "run_times": {"this_property": ["r²SCAN single point with band energies, 8 runs (12 atoms, 420 k-points, spin-polarised): from 26 s (bands at 62 k-points) to 1.9 min (bands at 511 k-points) on 16 vCPUs (AMD EPYC), summing to 8.5 min.", "BoltzTraP2, band interpolation and Boltzmann transport, 4 runs (12 atoms, 10 bands): from 3 s (62 irreducible k-points) to 7 s (1,022 irreducible k-points) on 4 vCPUs (Intel Xeon), summing to 16 s.", "Together these used 2.3 vCPU-hours."]}}